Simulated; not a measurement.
{"formula": "Pb3(B3O7)(NO3)", "space_group": "Pnma", "property": "the band gap in LAK, TASK, mTASK or HLE17, semilocal stand-ins for a hybrid", "method": {"name": "a meta-GGA made for gaps, starting from the crystal as relaxed in r²SCAN", "program": "VASP 6.6.1", "settings": {"functional": "TASK"}, "run_in": "TASK", "in_general": "Each meta-GGA is self-consistent on the ground state's structure and magnetic order, without spin–orbit coupling. Against measured gaps, our mean signed errors for s–p semiconductors and for insulators over 4.5 eV were: TASK +0.1 and −0.5 eV, mTASK +0.4 and +0.5, LAK −0.2 and −2.4, HLE17 −0.3 and −1.7, and r²SCAN −0.6 and −2.5. All were low for oxides with empty d shells, and TASK averaged −0.7 in oxides and fluorides. VASP gives the levels, and our own scripts find the band edges. Any check in GPAW calls Libxc through a wrapper of our own for LAK and HLE17, and makes some of its PAW files afresh.", "caveats": ["With Tl, Pb or Bi, TASK's gaps lay 0.9 eV over the measured ones on average in our 15 tests, partly for want of spin–orbit coupling."]}, "notes": ["With Tl, Pb or Bi, TASK's gaps lay 0.9 eV over the measured ones on average in our 15 tests, partly for want of spin–orbit coupling."], "values": {"band_gap_in_TASK_in_eV": 4.08, "excess_of_the_least_direct_gap_over_the_band_gap_in_TASK_in_eV": 0}, "structure": {"cell": {"a": 10.392, "b": 7.987, "c": 11.162}, "sites": [["Pb", "4c", 0.2248, 0.25, 0.0387], ["Pb", "8d", 0.0802, 0.5206, 0.768], ["B", "4c", 0.1581, 0.25, 0.3046], ["B", "8d", 0.1243, 0.0982, 0.4969], ["N", "4c", 0.3863, 0.25, 0.5866], ["O", "4c", 0.0512, 0.25, 0.218], ["O", "4c", 0.1055, 0.25, 0.5559], ["O", "4c", 0.2801, 0.25, 0.2377], ["O", "4c", 0.3712, 0.25, 0.6977], ["O", "8d", 0.1038, 0.6137, 0.0308], ["O", "8d", 0.1216, 0.5448, 0.5628], ["O", "8d", 0.1519, 0.0958, 0.3772]], "relaxed_in": "r²SCAN", "starting_structure": "a measured one from the Crystallography Open Database"}, "notes_on_the_results": {"notes": ["Band gap in TASK, by VASP, on the structure that r²SCAN gave: 4.08 eV, direct, at Γ.", "Band gap in r²SCAN itself, by our DFT code in the ground state: 3.52 eV, indirect, from Γ to the zone-boundary point k = (0.5, 0, 0.5). Here k is in the reciprocal axes of the conventional cell."]}, "run_times": {"this_calculation": ["VASP, TASK ground state and band-edge search (68 atoms, 12 k-points): 80 min on 16 vCPUs (AMD EPYC)."]}}